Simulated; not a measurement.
{"formula": "Mo2Se3S", "space_group": "P-6m2", "property": "point defect", "of": {"defect": "S vacancy"}, "method": {"name": "r²SCAN+rVV10 supercell at one k-point, searched from several starting structures in PBEsol, corrected for its size, and set against HSE06's band edges", "program": "VASP 6.6.1, with our DFT code for the band edges and the permittivity, and pydefect 0.10.1 for the correction", "known_error": "Seven anion vacancies' levels were 0.6 eV from measured ones on average; formation energies were 0.5 eV off for Schottky and Frenkel pairs, nearly all in halides, and a like calculation of neutral oxygen vacancies was 0.8 eV off."}, "caution": "Some of these results are doubtful; see the notes after them.", "values": {"host_band_gap_eV": 0.73, "stable_charges": [0], "transition_levels": [], "formation_energy_with_fermi_level_at_valence_band_top_eV": {"0": 1.99, "-2": 3.74}, "formation_energy_with_fermi_level_in_mid_gap_eV": 1.99, "growth_for_these_energies": {"favours_the_defect": "most", "chemical_potentials_from_elements_at_0_K_eV": {"S": -1.49}, "in_equilibrium_with": ["the phases into which the crystal would decompose, in its place", "elemental Mo", "solid MoSe₂ from the Materials Project"]}, "opposite_growth": {"chemical_potentials_from_elements_at_0_K_eV": {"S": -0.36}, "in_equilibrium_with": ["the phases into which the crystal would decompose, in its place", "elemental Se", "solid Mo₃Se₄S₂ from our own calculations"], "adds_to_formation_energy_eV": 1.13}}, "structure": {"cell": {"a": 3.27, "c": 25.868}, "sites": [["Mo", "1a", 0, 0, 0], ["Mo", "1b", 0, 0, 0.5], ["Mo", "2h", "1/3", "2/3", 0.2456], ["Se", "2g", 0, 0, 0.1811], ["Se", "2g", 0, 0, 0.3102], ["Se", "2h", "1/3", "2/3", 0.4355], ["S", "2h", "1/3", "2/3", 0.059]], "relaxed_in": "r²SCAN+rVV10", "starting_structure": "a calculated one from the Alexandria database"}, "ground_state": {"method": "r²SCAN+rVV10", "program": "our DFT code", "energy_above_hull_meV_per_atom": 9, "magnetic_order": "none"}, "notes_on_the_results": {"notes": ["Charges from +2 to −2 were calculated, in a supercell of 108 atoms whose images lie 9.8 Å apart. There, at one mean-value k-point, away from Γ, VASP relaxed nine defect structures with PBEsol, and then, with r²SCAN+rVV10, the best at each charge that the defect held. A relaxation stops, often at its first step in the second functional, once it is predicted to gain under 4 meV more in the first or 8 meV in the second, and that gain is counted. One that runs out of steps may have up to 50 meV left. The size correction (after Kumagai and Oba) uses a static permittivity taken as 6.6 to 16.1 by axis. In our DFT code's perturbation theory with r²SCAN a polar vibration is too near zero in frequency to fix the permittivity, and that vibration is taken as real and very soft.", "Aligned by the mean electrostatic potential, HSE06's valence-band top lies 0.23 eV below r²SCAN+rVV10's, and its conduction-band bottom 0.04 eV above r²SCAN+rVV10's, whose gap is 0.46 eV with the supercell's settings. Unless it is said below, a deep level stays put while those edges move, so its depth changes by that edge's shift.", "The defect is neutral at every Fermi level, with no level in the gap. No negative state was found to be stable in the gap (though the crossing (0/−2) lies only 0.15 eV inside the conduction band).", "At a charge of 0, its 3 nearest Mo (at first 2.43 Å away) move by under 0.05 Å on average.", "These energies put the crystal 9 meV per atom above its competing phases of other formulas, which is within the functional's error, so it is taken as level with them, which narrows the chemical potentials' range or fixes them.", "These further numbers aren't settled. A state at a charge of −1 isn't counted, since a carrier is too loosely held for this method to be trusted on its energy. If it is counted, then by r²SCAN+rVV10's own states, at 0, −1 and −2, (0/−1) lies 0.11 eV below the conduction-band bottom. A carrier in a wide orbital is counted from its band edge there, and moves with it from r²SCAN to HSE06. The energy of so spread an electron depends on the cell. At its one k-point, the perfect crystal's lowest empty level lies 0.31 eV above the conduction-band bottom.", "At a charge of −2, where it isn't stable, the last carriers may be the band's own, which only so small a cell holds near the defect.", "The remaining notes are on the crystal's structure and ground state.", "The crystal's relaxation began in space group P3m1 with 12 atoms in the primitive cell, and ended within 0.03 Å of the higher symmetry of space group P-6m2.", "In r²SCAN+rVV10, a gap as narrow as this crystal's is often half the real one, or less."]}, "run_times": {"this_property": ["Our DFT code, r²SCAN single point, 2 runs (12 atoms): 7 s (49 k-points) and 17 s (288 k-points) on 4 vCPUs (AMD EPYC).", "Our DFT code, r²SCAN single point with band energies (12 atoms, 200 k-points, bands at 79 k-points): 16 s on 16 vCPUs (AMD EPYC).", "Our DFT code, r²SCAN single point with band energies, 2 runs (12 atoms): 17 s (162 k-points, bands at 4 k-points) and 21 s (200 k-points, bands at 27 k-points) on 4 vCPUs (AMD EPYC).", "Our DFT code, HSE06 single point with band energies (12 atoms, 128 k-points, bands at 1 k-point): 90 s on 16 vCPUs (AMD EPYC).", "Our DFT code, HSE06 single point (12 atoms, 128 k-points): 58 s on 16 vCPUs (AMD EPYC).", "Our DFT code, r²SCAN DFPT Γ-point phonons, permittivity and Born charges with their ground state (12 atoms, 288 k-points, further k-points of its own for the field's response): 91 s on 16 vCPUs (AMD EPYC).", "pydefect, finite-size charge corrections, 9 runs: 2 to 4 s each on 4 vCPUs, summing to 25 s.", "Its runs, timed or not, include those on the perfect crystal, and any on an element, but not those behind its hull of competing phases."]}}